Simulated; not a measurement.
{"formula": "SrAg4In2Al", "space_group": "R-3m", "property": "Bader charges", "method": {"name": "r²SCAN, with Bader's analysis of the density", "program": "our DFT code", "known_error": "In our tests on over 100 crystals, our DFT code's and VASP's mean charges of an element differed by 0.01 e in the median, and by about 0.3 e at most, in perchlorates, where our DFT code's match a calculation with all the electrons."}, "notes": ["Sites are numbered by element in the order of the structure's list, and are given only where an element's atoms differ by 0.05 e or more.", "A Bader charge is not an oxidation state: in a salt it's usually smaller, and in an alloy it also counts how the atoms share the space.", "Our own script averages the atoms' charges, and gives any maximum of the density on a bond between two like atoms of a non-metal or metalloid to those atoms.", "Electrons between the atoms, as in an electride, count as an atom's unless the density has a maximum there."], "structure": {"cell": {"a": 4.666, "c": 28.414}, "sites": [["Sr", "3a", 0, 0, 0], ["Ag", "6c", 0, 0, 0.141], ["Ag", "6c", 0, 0, 0.408], ["In", "6c", 0, 0, 0.2472], ["Al", "3b", 0, 0, 0.5]], "relaxed_in": "r²SCAN", "starting_structure": "a calculated one from the Alexandria database"}, "values": {"mean_charges_e": {"Sr": 1.4, "Ag": -0.68, "In": 0.11, "Al": 1.09}, "charges_of_unlike_sites_e": {"Ag1": -0.48, "Ag2": -0.87}, "mean_basin_volumes_Å3": {"Sr": 21.2, "Ag": 24.1, "In": 24.6, "Al": 11.6}}, "ground_state": {"method": "r²SCAN", "program": "our DFT code", "energy_above_hull_meV_per_atom": 122, "magnetic_order": "none"}, "run_times": {"this_property": ["Our DFT code, r²SCAN single point with Bader charges (8 atoms, 578 k-points): 42 s on 4 vCPUs (Intel Xeon)."]}}